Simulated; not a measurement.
{"formula": "KSrVO4", "space_group": "Pnma", "property": "large polarons", "method": {"name": "r²SCAN, by Fröhlich's model and Feynman's solution of it, from the band masses, the Born charges and the vibrations at Γ", "program": "dft", "known_error": "In our tests on six simple semiconductors and halides, the electrons' coupling lay within 20% of the value that follows from measurements in five (listed by Devreese, arXiv:cond-mat/0004497) and was half of it in CuCl (whose measured phonon we took from memory), and holes, edges of d or f bands and compounds of Pb, Bi or Po weren't tested."}, "notes": ["Masses are in electron masses, at the polar phonons' energy from each band edge, and α is the Fröhlich coupling. The model leaves out short-range forces, which can trap a carrier whatever its α.", "Here k is in the reciprocal vectors of the cell that is given.", "The remaining notes are on the crystal's structure and ground state.", "In a chromate or an alkali metal's vanadate, the gap in r²SCAN can be too wide, as four were by 15 to 23% in our tests."], "caution": "Some of these results are doubtful; see the notes after them.", "values": {"electron_frohlich_coupling": null, "electron_polaron_binding_meV": null, "electron_polaron_mass_m_e": null, "hole_frohlich_coupling": null, "hole_polaron_binding_meV": null, "hole_polaron_mass_m_e": null, "mean_longitudinal_polar_phonon_meV": null}, "structure": {"cell": {"a": 7.437, "b": 5.815, "c": 9.974}, "sites": [["K", "4c", 0.1531, 0.25, 0.0782], ["Sr", "4c", -0.0007, 0.25, 0.699], ["V", "4c", 0.2234, 0.25, 0.4168], ["O", "4c", 0.3173, 0.25, 0.5742], ["O", "4c", 0.4977, 0.25, 0.0636], ["O", "8d", 0.213, 0.5076, 0.831]], "relaxed_in": "r²SCAN", "starting_structure": "a measured one from the Crystallography Open Database"}, "ground_state": {"method": "r²SCAN", "program": "dft", "energy_above_hull_meV_per_atom": 0, "magnetic_order": "none"}, "notes_on_the_results": {"notes": ["A vibration at Γ is imaginary, at 66i cm⁻¹, so the crystal would distort. That vibration's kinetic energy is 65% O and 24% Sr.", "ε∞ is 3.17. What follows is for the undistorted crystal, and leaves out any vibration that stays imaginary with the long wave's own field. By the others, 1/ε∞ − 1/ε₀, as a mean over directions, is 0.234. The longitudinal polar modes that screen most lie between 8 and 114 meV. One mean stands for them only roughly. Of all this, only ε∞ counts as a value.", "Electrons, at a point near k = (0, 0.13, 0): the conductivity mass is 3.0, and α uses ⟨√m⟩² = 13. Summed over the polar modes, α is 18.51, and with a mean phonon of 35 meV the length √(ħ/2mω) is 2.8 Å. The polaron is bound by 1390 meV, and its mass is 2200. With the band's anisotropy, the coupling is taken to add to the polaron's mass as α = 14.66 would in a round band. The polaron's binding and mass are unsure, since so strongly coupled a carrier may well trap itself and hop, which a large polaron's model doesn't describe. None of these numbers for the electrons counts as a value, since the crystal would distort, and since in some directions their band turns back short of the energy at which its mass is fitted, which can make the conductivity mass several times too light.", "Holes, at a point near k = (0.17, 0, 0): the conductivity mass is 2.5, and α uses ⟨√m⟩² = 2.8. Summed over the polar modes, α is 8.09, and with a mean phonon of 36 meV the length √(ħ/2mω) is 6.1 Å. The polaron is bound by 359 meV, and its mass is 340. With the band's anisotropy, the coupling is taken to add to the polaron's mass as α = 10.36 would in a round band. By direction and band, the masses run from about 1.5 to 10 or more, so one mass stands for them only roughly. The polaron's binding and mass are unsure, since so strongly coupled a carrier may well trap itself and hop, which a large polaron's model doesn't describe. Another valley at the zone-boundary point k = (0, 0.5, 0.5), 0.09 eV further from the gap, is left out. None of these numbers for the holes counts as a value, since the crystal would distort."]}, "run_times": {"this_property": ["r²SCAN DFPT Γ-point phonons, permittivity and Born charges with their ground state (28 atoms, 24 k-points, further k-points of its own for the field's response): 98 s on 16 vCPUs (Intel Xeon).", "r²SCAN single point with band energies, 4 runs (28 atoms, 24 k-points): from 8 s (bands at 14 k-points) to 36 s (bands at 99 k-points) on 16 vCPUs (Intel Xeon), summing to 81 s.", "r²SCAN single point with band energies, 3 runs (28 atoms, 24 k-points): from 8 s (bands at 1 k-point) to 10 s (bands at 4 k-points) on 4 vCPUs (AMD EPYC), summing to 27 s.", "Together these used 50 vCPU-minutes."]}}